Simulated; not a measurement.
{"title": "Diffusion of Ga through Ta₂C, by Ta vacancies", "series": ["Ga in conducting carbides, on a metal's site", "Guests in Ta₂C, on the Ta site"], "method": "Plane-wave PAW DFT in our DFT code, in a neutral periodic cell of the ideal crystal, of fixed size, at 0 K, with no zero-point energy or spin–orbit coupling. The learned potentials PET-MAD-S 1.6 and PET-OMat-S 1.0 proposed starting structures, and give none of the values. r²SCAN relaxed them with quicker settings: a 2×2×2 k-mesh, a smearing of 0.2 eV, coarser grids, larger cores for a host's late metals, and plane waves that fade out around 390 eV. r²SCAN's energies are single points at those structures, on a 6×6×6 mesh (interpolated from a coarser one) with that cutoff at 390 eV and a search for lower electronic and magnetic states, and are extrapolated from a smearing of 0.1 eV to none. PBEsol, RPBE and optB86b-vdW gave single points on the coarse mesh, with spin only where r²SCAN has moments and with those structures stretched to each one's own lattice, and take r²SCAN's correction for the mesh. Tantalum has 13 valence electrons.", "search": "As the barrier was high, each potential led a search of its own. In the one that is kept, the potential found 19 forms and tried 135 paths between them. Over both, r²SCAN made 36 relaxations, screened the saddles that could matter by single points, and made 27 climbing-image elastic bands, from bent starts. No saddle's vibrations were calculated. The search allows one vacancy, within 5.5 Å of the guest, and at most one host atom on a wrong site, so it leaves out clusters of vacancies. This is diffusion through the perfect lattice, while in a real film grain boundaries are often much faster.", "definitions": "The migration barrier is the highest saddle of the lowest path found on which the guest can travel without end, over the defect's lowest form. The pair has to travel as a whole, so the vacancy must also get round the guest, or leave it and come back. A binding energy is positive where the two attract. The activation energies are the highest saddle over the lone guest on its site, with and without the cost of making the vacancy, and hold at low temperature while few guests are paired. But where a vacancy costs less than the binding energy, most guests on these sites are paired in equilibrium, so the one with equilibrium vacancies counts from the pair, and equals the migration barrier. Clusters aren't allowed for. A guest that prefers another sort of site has to pay that difference too. A removed host atom goes to a reservoir at either of two limits. Each is where the host meets that pure element (body-centred cubic Ta; diamond) or, if that comes first, where the other element's vacancies cost nothing. Each method has its own limits, which are named as in r²SCAN. These are outer bounds, which ignore antisites, the host's other compounds and any that the guest would form. A relaxation volume is by how much the defect would swell the crystal at a fixed shape (which the bulk modulus also assumes), and directions are on the conventional cell's three axes.", "known_errors": "Against measurements, the main method's activation energies with equilibrium vacancies, taken at a pure element's chemical potential or midway between the two and not at these records' narrower limits, were 51% off on average (2.25 eV, and at worst 101% too high, for Mo in MoSi₂) for 10 cases in TiC, ZrC, NbC, NiAl, MoSi₂, TiSi₂, CoSi₂ and TiN, and 9 were too high. That misses our mark for the values. The other functionals erred alike. The cell's size and the search's limits explain a part. The rest, which wasn't tested, is probably that real samples are off stoichiometry, and diffuse by clusters of defects or along boundaries. So diffusion in a real film may be many decades faster. The barrier wasn't checked apart from the other terms. In tests, a final mesh 1.6 times as dense moved 9 barriers by 0.01 eV on average (0.4% of their size, and 0.03 eV at most), and 21 vacancies' formation energies by 0.03 eV on average (1.4% of their size, and 0.13 eV at most). Cells of twice the size moved 14 barriers by 0.09 eV on average (3.0% of their size, and 0.39 eV at most), and 12 vacancies' formation energies by 0.07 eV on average (2.3% of their size, and 0.29 eV at most). VASP in our DFT code's place moved 7 barriers by 0.01 eV on average (0.3% of their size, and 0.02 eV at most), and 4 vacancies' formation energies by 0.01 eV on average (0.3% of their size, and 0.02 eV at most). The search can miss a lower path or form. Of 53 routes that a test searched again, twice as hard and with other potentials, 4 ended with a saddle or a resting form over 0.1 eV lower, and 2 with one that much higher, by up to 23% of the barrier. Binding energies are less sure in proportion. The denser mesh moved 7 of them by 0.03 eV on average (9% of their size, and 0.06 eV at most), and the larger cells moved 10 by 0.04 eV (10%, and 0.14 eV at most).", "host": {"name": "Ta₂C", "structure": "anti-CdI₂ type", "space_group": "P-3m1 (164)", "r²SCAN lattice constants, Å": [3.11, 3.11, 4.942], "r²SCAN bulk modulus, GPa": 270, "supercell": "108 sites, at least 11.85 Å from their images", "formation energy, eV per atom": {"r²SCAN": -0.73, "PBEsol": -0.67, "RPBE": -0.66, "optB86b-vdW": -0.66}, "r²SCAN mean Bader charges, e": {"Ta": 1.0, "C": -2.01}, "r²SCAN chemical potentials, in eV from the pure elements'": {"Ta-rich": {"Ta": 0.0, "C": -2.19}, "C-rich": {"Ta": -1.1, "C": 0.0}}}, "values": {"migration barrier, eV": {"r²SCAN": 3.61, "PBEsol": 3.61, "RPBE": 3.52, "optB86b-vdW": 3.47}, "vacancy's formation energy, eV": {"against pure Ta": {"r²SCAN": 5.46, "PBEsol": 5.68, "RPBE": 5.16, "optB86b-vdW": 5.49}, "Ta-rich": {"r²SCAN": 5.46, "PBEsol": 5.68, "RPBE": 5.16, "optB86b-vdW": 5.49}, "C-rich": {"r²SCAN": 4.36, "PBEsol": 4.68, "RPBE": 4.17, "optB86b-vdW": 4.5}}, "activation energy with equilibrium vacancies, eV": {"Ta-rich": {"r²SCAN": 8.35, "PBEsol": 8.53, "RPBE": 7.93, "optB86b-vdW": 8.22}, "C-rich": {"r²SCAN": 7.26, "PBEsol": 7.53, "RPBE": 6.94, "optB86b-vdW": 7.22}}, "binding energy of the lowest pair, eV": {"r²SCAN": 0.71, "PBEsol": 0.76, "RPBE": 0.75, "optB86b-vdW": 0.75}, "activation energy at a fixed concentration of vacancies, eV": {"r²SCAN": 2.9, "PBEsol": 2.85, "RPBE": 2.77, "optB86b-vdW": 2.72}, "r²SCAN binding energy of a pair 5.39 Å apart, partly with the quicker settings, eV": 0.03, "the path's highest hop that moves the guest": {"in which": "the guest moves 3.07 Å", "its top over the lowest pair, eV": {"r²SCAN": 0.95, "PBEsol": 1.07, "RPBE": 0.98, "optB86b-vdW": 1.02}}, "directions": "That barrier is for travel within the (0 0 1) plane or any equivalent. A vacancy that goes further than 5.5 Å from the guest wasn't tried, and might open more directions at that barrier.", "migration barrier in all three dimensions (an upper bound), eV": {"r²SCAN": 5.11, "PBEsol": 4.99, "RPBE": 4.88, "optB86b-vdW": 4.9}, "agreement": "r²SCAN, PBEsol, RPBE and optB86b-vdW put the migration barrier from 3.47 to 3.61 eV, a spread of 4% of r²SCAN's value."}, "rates": {"about": "Each is log₁₀ of a rate in s⁻¹, as ν exp(−E/kT) with that functional's energy. ν is 3.2 THz, the frequency in a sine-shaped well of the limiting hop's r²SCAN height, length and mass. That leaves out the entropy and the number of equivalent hops, which can add two or more decades, and an error of 0.1 eV is 0.75 decades at 400 °C.", "one pair's passages over the highest saddle": {"100 °C": {"r²SCAN": -36.2, "PBEsol": -36.2, "RPBE": -35.0, "optB86b-vdW": -34.4}, "400 °C": {"r²SCAN": -14.5, "PBEsol": -14.5, "RPBE": -13.9, "optB86b-vdW": -13.5}, "800 °C": {"r²SCAN": -4.4, "PBEsol": -4.4, "RPBE": -4.0, "optB86b-vdW": -3.8}}}, "the lowest form, in r²SCAN": {"form": "The guest lies off the sites, 1.51 Å from the nearest. Empty sites: Ta (1.5 Å from the guest), Ta (1.5 Å from the guest).", "guest's nearest atoms' distances, Å": {"Ta": [2.7, 2.7, 2.7, 2.7, 3.38, 3.38, 3.38, 3.39], "C": [2.98, 2.98, 2.98, 2.98]}, "guest's moment, μB": 0.0, "relaxation volume, Å³": -1.1, "atoms around the guest (x y z from it, Å)": "Ta -0.78 -2.26 -1.27; Ta 2.34 -0.45 1.27; Ta -2.35 0.45 -1.27; Ta 0.78 2.26 1.27; C 0.76 -1.40 -2.52; C -0.83 1.36 -2.52; C 0.83 -1.36 2.52; C -0.76 1.40 2.52; Ta 2.27 -2.19 -1.23; Ta 0.76 -3.06 1.23; Ta -0.76 3.06 -1.23; Ta -2.27 2.19 1.23"}, "the highest saddle, in r²SCAN": {"on a hop in which": "an atom of Ta moves 3.05 Å", "that atom's nearest atoms' distances, Å": {"Ta": [2.72, 2.76, 2.79, 3.35, 3.36, 3.39, 3.45], "C": [2.73, 2.76, 2.98, 3.0], "Ga": [2.78]}, "guest's nearest atoms' distances, Å": {"C": [2.19, 2.46, 2.5], "Ta": [2.78, 2.78, 2.79]}, "guest's moment, μB": 0.0, "relaxation volume, Å³": -4.2, "atoms around the guest (x y z from it, Å)": "C -0.02 1.58 1.52; C -1.58 -1.16 1.48; C 1.59 -1.18 1.53; Ta 1.55 0.59 -2.23; Ta -0.74 -2.45 -1.10; Ta -1.60 0.60 -2.20; Ta 1.53 2.43 0.25; Ta -1.57 2.42 0.25; Ta -3.02 -0.32 0.25; Ta 3.05 -0.27 0.26; Ta 1.52 0.62 2.73; Ta -1.55 0.63 2.74; Ta -0.04 -2.03 2.64; Ta 1.63 -2.94 0.28"}, "path": {"about": "Energies here are r²SCAN's with the quicker settings, over form A, which is the lowest with the final ones. These hops can be repeated without end, and each round advances the guest by 1.56 Å along [1 1 0] on average.", "forms": {"A": {"energy, eV": 0.0, "form": "The guest lies off the sites, 1.51 Å from the nearest. Empty sites: Ta (1.5 Å from the guest), Ta (1.5 Å from the guest)."}, "B": {"energy, eV": 0.04, "form": "The guest is on a site of Ta, 0.32 Å from its centre. Empty site: Ta (2.9 Å from the guest)."}, "C": {"energy, eV": 0.77, "form": "The guest is on a site of Ta, 0.26 Å from its centre. Empty site: Ta (3.1 Å from the guest)."}}, "hops": [{"from": "A", "to": "B", "in which": "the guest moves 1.36 Å", "top, eV": 0.09}, {"from": "B", "to": "C", "in which": "an atom of Ta moves 3.05 Å", "top, eV": 3.62}, {"from": "C", "to": "C", "in which": "the guest moves 3.07 Å", "top, eV": 0.94}, {"from": "C", "to": "B", "in which": "an atom of Ta moves 3.05 Å", "top, eV": 3.62}, {"from": "B", "to": "A", "in which": "the guest moves 1.36 Å", "top, eV": 0.09}]}, "run_times": ["r²SCAN relaxation of the perfect supercell, in our DFT code (108 atoms): 64 s on 16 vCPUs (AMD EPYC).", "r²SCAN single points at the full cutoff, on the fine mesh with a search for lower electronic states, and on the coarse mesh, in our DFT code, 2 runs (107 to 108 atoms): 641 to 657 s each on 16 vCPUs (AMD EPYC).", "single points in PBEsol, RPBE, optB86b-vdW, in our DFT code, 2 runs (107 to 108 atoms): 102 to 114 s each on 8 vCPUs (AMD EPYC).", "relaxations of a reference crystal or molecule in each functional, in our DFT code, 8 runs (1 to 8 atoms): 4 to 217 s each on 8 vCPUs (AMD EPYC, Intel Xeon).", "a search for forms and paths with the learned potential PET-OMat-S 1.0, which only proposes structures (107 atoms): 720 s on 8 vCPUs (AMD EPYC).", "a stretch of the search for the lowest path, which is many r²SCAN relaxations and elastic bands, in our DFT code, 2 runs (107 atoms): 168 to 395 s each on one H100.", "a search for forms and paths with the learned potential PET-MAD-S 1.6, which only proposes structures (107 atoms): 1,795 s on 8 vCPUs (AMD EPYC).", "r²SCAN single points at the full cutoff, on the fine mesh with a search for lower electronic states, and on the coarse mesh, in our DFT code, 6 runs (107 to 108 atoms): 28 to 33 s each on one H100.", "single points in PBEsol, RPBE, optB86b-vdW, in our DFT code, 2 runs (107 to 108 atoms): 9 to 40 s each on one H100.", "a search for single sites' forms with the learned potential PET-OMat-S 1.0, which only proposes structures, 2 runs (107 to 108 atoms): 69 to 214 s each on 4 vCPUs (AMD EPYC, Intel Xeon).", "r²SCAN relaxations of one site, in our DFT code, 2 runs (107 to 108 atoms): 90 to 220 s each on 8 vCPUs (AMD EPYC, AMD EPYC 9755)."]}